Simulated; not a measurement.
{"formula": "WIr3Ga2", "space_group": "P4/mmm", "property": "orbital make-up of the electronic states", "method": {"name": "r²SCAN, with Löwdin's projections of the states", "program": "our DFT code", "known_error": "In our tests on 61 crystals, our DFT code and VASP agreed within 0.05 eV on a centre and 1 point on a share nine times in ten, but another choice of orbitals often changes a share by 10 to 60% of itself, and typically moves a centre by 0.1 eV, or by 0.3 for an early metal's d and 0.7 for a metal's p."}, "notes": ["Our DFT code projects the states on free atoms' orbitals, made orthogonal by Löwdin's method, and our own script averages over energy, so counts and shares are approximate.", "A shell's centre is the mean energy of the middle 80% of its filled states, over all its element's atoms, and its marks are the means around their 10% and 90% points. Its count includes its share of the bonds, so a formally empty shell has one too.", "Energies are from the Fermi level, and states are counted down to −12 eV, or −17 for W 5d, Ga 4s and Ga 4p. A shell may have gaps between its marks, so its centre is a mean and needn't be a level. Weight in a distant band can pull a mark far out, and the centre too.", "Densities of states are of both spins, and are converged to about 5%, except beside narrow peaks and in dips. Those at the Fermi level are averaged over about 0.1 eV, so beside a steep edge they take in its tail.", "The rest of the states lies in shells that aren't named, such as most elements' outer s, or in no orbital, as between the atoms. Most metals' empty p shells aren't projected on, so their neighbours' counts and shares take in part of that weight.", "These states are calculated without spin–orbit coupling, which would split Ir 5d and W 5d."], "values": {"filled_shells": {"W 5d": {"electrons_per_atom": 4.8, "centre_eV": -3.51, "lower_mark_eV": -6.3, "upper_mark_eV": -0.8}, "Ir 5d": {"electrons_per_atom": 8.0, "centre_eV": -3.53, "lower_mark_eV": -6.3, "upper_mark_eV": -1.3}, "Ga 4s": {"electrons_per_atom": 1.0, "centre_eV": -8.47, "lower_mark_eV": -11.3, "upper_mark_eV": -4.0}, "Ga 4p": {"electrons_per_atom": 2.2, "centre_eV": -5.33, "lower_mark_eV": -9.6, "upper_mark_eV": -1.7}}, "states_at_the_fermi_level_per_eV_per_atom": 0.34, "mean_states_per_eV_per_atom_in_ranges_from_the_fermi_level": {"−1.5 to 0 eV": 0.53, "−0.3 to 0 eV": 0.35, "0 to 0.3 eV": 0.32, "0 to 1.5 eV": 0.46}, "shares_at_the_fermi_level_percent": {"Ir 5d": 46, "W 5d": 30, "Ga 4p": 10, "Ga 4s": 5, "the rest": 9}, "states_at_the_fermi_level_per_eV_per_atom_of_its_element": {"W 5d": 0.62, "Ir 5d": 0.32, "Ga 4s": 0.048, "Ga 4p": 0.11}}, "structure": {"cell": {"a": 2.853, "c": 10.463}, "sites": [["W", "1a", 0, 0, 0], ["Ir", "1d", 0.5, 0.5, 0.5], ["Ir", "2h", 0.5, 0.5, 0.1771], ["Ga", "2g", 0, 0, 0.3415]], "relaxed_in": "r²SCAN", "starting_structure": "a calculated one from the Alexandria database"}, "ground_state": {"method": "r²SCAN", "program": "our DFT code", "energy_above_hull_meV_per_atom": 52, "magnetic_order": "none"}, "notes_on_the_results": {"notes": ["Within 1.5 eV of the Fermi level the density of states, per eV and atom and averaged over about 0.1 eV, is highest (1.00) at the lower end of that range. Within 1.5 eV of the Fermi level it is lowest (0.32) at +0.20 eV."]}, "run_times": {"this_property": ["Our DFT code, r²SCAN single point with density of states (6 atoms, 576 k-points, 3,703-point k-mesh for the density of states): 35 s on 4 vCPUs (AMD EPYC)."]}}